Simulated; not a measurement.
{"material": "amorphous SiO₂/largely crystalline HfO₂ with an oxide layer of 50% Bi and 50% Sn, at 3.6×10¹⁴ cations/cm²", "family": "thinner and thicker dipole layers between amorphous silica and largely crystalline hafnia", "design": {"dopant": "Bi", "codopant": "Sn", "share": 50, "cations": 4}, "added_cations_1e14_per_cm2": {"Bi": 1.81, "Sn": 1.81}, "method": "Learned potentials made this structure. NEP89 quenched the two films, and PET-MAD relaxed them, and then, with every mass set to 25 u, melted the middle of the stack at 5000 K, held it at 3200 K for 4.5 ps, cooled it to 1400 K in 9 ps and then to 100 K, and relaxed it. r²SCAN at 500 eV (PAW, Γ point, dipole correction) then relaxed it for up to 12 steps, towards 0.12 eV/Å. Atoms tagged 0 stayed where the potentials put them, and those tagged 2 moved as one body. The undoped stacks' and crystalline oxides' values were calculated beforehand in the DFT code, with the same PAW files. A threshold shift is the vacuum step of a blank, which is the same stack with a layer of HfO₂, less this stack's. The blank's layer has as many cations as this one. What HSE06 adds to the blank is taken from a blank with eight. No cell was tested for whether bonds still join the silica to the hafnia.", "check_against_measurements": "At this dose the method failed its check. With La, Al and Y, mean shifts from the blank were 0.165 V off, where predicting no shift gives 0.166, though the three came out in the measured order. From the stack with no layer, which wasn't the check's zero, they were 0.05 V off. The measured values were interpolated or scaled from other doses, and the other elements and quantities are unchecked at this one. No measured shift was compared for Bi. No measured shift was compared for Sn.", "limits": "There is no silicon channel, gate metal or fixed charge, and the layer was put at the interface by hand. The potentials have no explicit long-range electrostatics. PET-MAD's energies favour large dipoles more than r²SCAN's do, so it probably exaggerates differences between layers. The slab's free faces can set its gap. The melt's height is fixed by an assumed volume for each oxide, which the added thickness mostly repeats.", "note": "This is one small glass. Its step scatters from glass to glass by 0.6 to 1.2 V, depending on the layer, so only the mean of many is a prediction. A state's shares are as the DFT code divides it among the atoms, and another division would give other shares.", "zero_of_the_shifts": "The blank only adds HfO₂ to HfO₂, which should shift nothing, yet its vacuum step lies 0.21 ± 0.05 V from that of the stack with no layer, for an unknown cause. So the zero of these shifts is unsure by about that much, and those from the blank were mostly more negative than the measured ones. This layer's mean shift is negative from the blank and positive from the stack with no layer, so the calculation doesn't show which way it moves a threshold.", "threshold_shift_of_all_cells_V": {"mean": -0.192, "standard_error": 0.061, "cells": 123, "mean_from_the_stack_with_no_layer": 0.01}, "r2SCAN": {"vacuum_step_hafnia_less_silica_eV": -1.855, "slab_gap_eV": 2.89, "highest_filled_state_shares": {"O": 0.95, "Si": 0.0, "Hf": 0.04, "Sn": 0.0, "Bi": 0.0}, "lowest_empty_state_shares": {"O": 0.5, "Si": 0.01, "Hf": 0.16, "Sn": 0.19, "Bi": 0.14}, "threshold_shift_V": -0.136, "largest_force_left_eV_per_angstrom": 0.298, "dopants": {"Bi": {"effective_coordination_number": 2.88, "oxygen_bond_angstrom": 2.122, "share_of_its_oxygens_on_Si": 0.83, "share_of_its_oxygens_on_Hf": 0.17}, "Sn": {"effective_coordination_number": 5.12, "oxygen_bond_angstrom": 2.054, "share_of_its_oxygens_on_Si": 0.55, "share_of_its_oxygens_on_Hf": 0.64}}, "Si_O_Si_bridges": 41, "oxygens_on_one_Si": 14, "O_O_bonds": 0}, "structure_from_the_learned_potentials": {"cell_angstrom": [10.5, 10.5, 28.0], "elements": "O O O Si O O O Si Si Si O O O O Si O O O O O O O O O O Si Si O O O Si Si O Si O O Si O O O Si Si Si O Si O O Si O O O O O O O O Si O Si O O Si Si O Si O Si Si O Si O O O Hf O O Hf O O Hf O O O Hf O O Hf Hf Hf O O Hf Hf O O O Hf Hf O O O O O O O Hf O Hf Hf Hf O O O O O O O Hf O O Hf O O Hf O Hf O O O Hf Hf O Hf O O O O O O O O Hf Hf O Sn O O O O O Bi O O Bi Sn", "tags": "10011101101011011000001010011010111000100000101001110010001011000011011122122111111212222111221121222212211112121222111122112111111121211222212111111111111", "positions_angstrom": [[7.122, 1.066, 11.557], [8.244, 7.063, 5.121], [1.873, 1.411, 6.94], [1.535, 4.658, 10.954], [0.463, 5.132, 12.044], [2.166, 5.917, 10.085], [1.326, 9.439, 7.209], [7.406, 6.027, 11.085], [10.125, 2.828, 9.559], [7.905, 9.722, 8.416], [6.124, 2.152, 9.4], [9.821, 8.393, 6.399], [8.807, 6.689, 11.493], [2.642, 3.876, 11.897], [4.308, 3.884, 6.329], [2.469, 1.034, 11.673], [4.691, 4.044, 10.404], [9.495, 9.501, 8.746], [7.973, 9.884, 5.205], [5.726, 4.216, 5.606], [7.394, 2.097, 5.473], [3.8, 10.243, 7.434], [8.727, 5.007, 14.251], [7.485, 3.846, 7.522], [7.388, 5.826, 9.437], [7.238, 3.66, 5.91], [0.405, 1.994, 6.689], [9.36, 0.27, 12.917], [4.207, 5.748, 12.428], [1.698, 5.361, 7.676], [5.332, 6.706, 13.069], [2.68, 9.256, 8.057], [1.061, 3.433, 9.995], [3.215, 10.272, 10.961], [9.501, 1.876, 10.714], [7.784, 0.582, 7.535], [1.443, 4.853, 6.145], [3.001, 4.612, 5.635], [4.901, 3.186, 12.996], [8.394, 4.509, 5.131], [8.338, 4.94, 8.38], [3.43, 1.327, 7.33], [1.965, 6.646, 8.615], [0.536, 7.417, 8.672], [6.195, 0.762, 10.284], [4.382, 4.26, 7.933], [9.242, 4.16, 9.433], [0.031, 8.687, 7.802], [7.431, 8.528, 7.378], [2.489, 9.758, 9.599], [4.669, 7.979, 13.802], [5.94, 5.811, 14.356], [0.649, 3.451, 6.052], [0.347, 5.81, 5.342], [6.904, 9.947, 9.623], [4.195, 2.248, 6.242], [9.213, 5.822, 5.657], [9.158, 5.789, 7.284], [4.224, 4.223, 11.923], [9.852, 1.128, 5.809], [2.077, 8.509, 14.38], [9.775, 4.45, 15.409], [8.248, 0.815, 5.982], [3.086, 7.684, 7.996], [8.273, 8.459, 5.962], [10.147, 2.132, 8.085], [3.398, 8.992, 13.577], [4.815, 3.129, 9.1], [3.798, 1.894, 8.802], [8.64, 1.386, 12.009], [3.132, 8.996, 11.97], [6.319, 7.057, 11.83], [9.243, 1.026, 20.603], [5.32, 9.862, 21.304], [5.254, 7.906, 16.906], [4.046, 2.72, 22.502], [5.519, 6.183, 20.992], [3.344, 9.428, 16.882], [9.538, 7.988, 20.195], [5.268, 6.031, 16.409], [0.431, 5.604, 15.346], [6.781, 2.927, 15.321], [5.111, 9.486, 19.008], [2.939, 7.745, 22.248], [4.394, 4.16, 16.67], [1.151, 4.396, 20.809], [5.413, 2.649, 20.961], [7.873, 0.983, 22.14], [0.482, 6.392, 20.791], [3.787, 10.499, 14.08], [5.437, 0.851, 17.087], [6.501, 9.505, 16.933], [2.699, 4.398, 22.111], [3.5, 9.7, 22.697], [9.037, 3.967, 20.319], [6.739, 5.059, 17.279], [0.081, 2.594, 21.068], [9.23, 8.24, 18.079], [6.118, 8.131, 21.793], [6.968, 5.97, 22.489], [3.905, 4.303, 20.466], [6.433, 4.368, 20.584], [3.068, 6.417, 16.92], [8.833, 9.504, 22.102], [1.245, 8.34, 21.339], [1.073, 6.066, 17.25], [7.746, 9.874, 18.466], [3.692, 0.478, 18.42], [8.608, 1.205, 18.625], [8.094, 7.604, 21.663], [0.46, 8.074, 16.913], [9.242, 2.652, 22.621], [10.17, 10.036, 18.61], [1.568, 2.728, 22.674], [1.669, 6.154, 22.552], [1.223, 0.737, 21.133], [1.631, 4.11, 17.615], [3.636, 7.974, 18.498], [4.514, 2.666, 18.76], [9.206, 1.517, 16.83], [10.33, 9.833, 20.54], [3.973, 7.773, 20.59], [9.87, 6.219, 18.569], [0.622, 2.365, 17.066], [6.257, 0.04, 22.879], [5.904, 2.814, 17.106], [7.423, 6.616, 19.908], [7.879, 7.915, 16.78], [4.774, 6.084, 18.808], [3.461, 4.549, 18.488], [9.022, 1.033, 14.813], [10.409, 2.982, 15.102], [8.005, 4.296, 21.987], [1.97, 6.44, 19.188], [6.536, 0.921, 20.575], [10.482, 2.269, 18.954], [8.375, 2.457, 13.248], [6.767, 2.735, 22.47], [9.398, 6.029, 21.999], [3.923, 0.923, 20.626], [4.124, 6.011, 22.51], [8.18, 4.927, 18.658], [2.798, 1.119, 22.272], [2.486, 9.539, 19.164], [6.975, 3.91, 13.66], [4.758, 0.216, 10.758], [9.358, 4.342, 16.976], [2.253, 1.321, 17.237], [0.466, 0.437, 15.35], [7.067, 4.6, 11.816], [2.934, 1.814, 13.521], [7.404, 2.833, 18.49], [7.591, 10.369, 15.448], [10.036, 6.59, 13.139], [1.594, 9.522, 16.057]]}, "structure_after_r2SCAN": {"cell_angstrom": [10.5, 10.5, 28.0], "elements": "O O O Si O O O Si Si Si O O O O Si O O O O O O O O O O Si Si O O O Si Si O Si O O Si O O O Si Si Si O Si O O Si O O O O O O O O Si O Si O O Si Si O Si O Si Si O Si O O O Hf O O Hf O O Hf O O O Hf O O Hf Hf Hf O O Hf Hf O O O Hf Hf O O O O O O O Hf O Hf Hf Hf O O O O O O O Hf O O Hf O O Hf O Hf O O O Hf Hf O Hf O O O O O O O O Hf Hf O Sn O O O O O Bi O O Bi Sn", "tags": "10011101101011011000001010011010111000100000101001110010001011000011011122122111111212222111221121222212211112121222111122112111111121211222212111111111111", "positions_angstrom": [[7.154, 1.131, 11.514], [8.244, 7.063, 5.121], [1.873, 1.411, 6.94], [1.675, 4.673, 10.961], [0.591, 5.154, 12.035], [2.244, 5.936, 10.067], [1.326, 9.439, 7.209], [7.652, 6.229, 10.944], [10.19, 2.867, 9.529], [7.905, 9.722, 8.416], [6.142, 2.129, 9.328], [9.821, 8.393, 6.399], [9.081, 6.937, 11.198], [2.844, 3.97, 11.903], [4.308, 3.884, 6.329], [2.28, 0.941, 11.606], [4.835, 4.051, 10.39], [9.495, 9.501, 8.746], [7.973, 9.884, 5.205], [5.726, 4.216, 5.606], [7.394, 2.097, 5.473], [3.8, 10.243, 7.434], [9.033, 5.218, 14.099], [7.485, 3.846, 7.522], [7.451, 5.947, 9.332], [7.238, 3.66, 5.91], [0.405, 1.994, 6.689], [9.423, 0.32, 12.791], [4.446, 5.923, 12.284], [1.698, 5.361, 7.676], [5.592, 6.87, 12.903], [2.68, 9.256, 8.057], [1.125, 3.45, 10.028], [3.203, 10.289, 10.937], [9.565, 1.803, 10.56], [7.784, 0.582, 7.535], [1.443, 4.853, 6.145], [3.001, 4.612, 5.635], [5.307, 3.501, 13.004], [8.394, 4.509, 5.131], [8.338, 4.94, 8.38], [3.43, 1.327, 7.33], [1.965, 6.646, 8.615], [0.536, 7.417, 8.672], [6.192, 0.781, 10.27], [4.382, 4.26, 7.933], [9.276, 4.183, 9.425], [0.031, 8.687, 7.802], [7.431, 8.528, 7.378], [2.494, 9.748, 9.588], [4.964, 8.15, 13.664], [6.305, 6.007, 14.153], [0.649, 3.451, 6.052], [0.347, 5.81, 5.342], [6.888, 9.953, 9.619], [4.195, 2.248, 6.242], [9.213, 5.822, 5.657], [9.158, 5.789, 7.284], [4.439, 4.34, 11.924], [9.852, 1.128, 5.809], [2.379, 8.438, 14.402], [10.159, 4.665, 15.162], [8.248, 0.815, 5.982], [3.086, 7.684, 7.996], [8.273, 8.459, 5.962], [10.147, 2.132, 8.085], [3.583, 9.008, 13.497], [4.838, 3.125, 9.088], [3.798, 1.894, 8.802], [8.706, 1.412, 11.86], [3.237, 8.99, 11.917], [6.583, 7.249, 11.691], [9.837, 1.278, 20.329], [5.913, 10.115, 21.03], [5.769, 8.147, 16.711], [4.639, 2.972, 22.228], [6.112, 6.435, 20.717], [3.872, 9.666, 16.661], [10.15, 8.214, 19.92], [5.796, 6.282, 16.199], [0.771, 5.859, 15.136], [7.457, 3.043, 15.173], [5.636, 9.783, 18.729], [3.533, 7.998, 21.974], [4.925, 4.42, 16.435], [1.745, 4.648, 20.534], [6.006, 2.902, 20.687], [8.466, 1.235, 21.865], [1.075, 6.644, 20.517], [3.721, 10.561, 14.04], [5.904, 1.106, 16.853], [6.967, 9.744, 16.785], [3.292, 4.651, 21.837], [4.093, 9.953, 22.422], [9.624, 4.218, 20.042], [7.278, 5.273, 17.034], [0.674, 2.846, 20.794], [9.744, 8.481, 17.82], [6.712, 8.384, 21.519], [7.561, 6.223, 22.215], [4.499, 4.555, 20.192], [7.027, 4.621, 20.31], [3.632, 6.677, 16.65], [9.427, 9.756, 21.828], [1.838, 8.593, 21.064], [1.644, 6.441, 16.876], [8.282, 10.108, 18.27], [4.187, 0.744, 18.145], [9.188, 1.409, 18.356], [8.688, 7.857, 21.389], [0.986, 8.426, 16.706], [9.835, 2.905, 22.347], [10.706, 10.284, 18.361], [2.162, 2.981, 22.399], [2.263, 6.407, 22.278], [1.817, 0.989, 20.859], [2.146, 4.439, 17.295], [4.156, 8.239, 18.239], [4.915, 2.89, 18.464], [9.903, 1.597, 16.562], [10.924, 10.085, 20.266], [4.566, 8.025, 20.316], [10.376, 6.458, 18.161], [1.115, 2.743, 16.819], [6.85, 0.292, 22.605], [6.4, 3.05, 16.88], [8.007, 6.886, 19.631], [8.386, 8.193, 16.521], [5.314, 6.325, 18.537], [3.959, 4.834, 18.233], [9.32, 1.33, 14.583], [10.847, 3.224, 14.795], [8.599, 4.549, 21.712], [2.507, 6.7, 18.893], [7.13, 1.174, 20.301], [11.072, 2.537, 18.692], [8.644, 2.625, 12.98], [7.36, 2.988, 22.195], [9.991, 6.281, 21.725], [4.516, 1.176, 20.351], [4.718, 6.263, 22.236], [8.734, 5.147, 18.378], [3.392, 1.372, 21.998], [3.005, 9.818, 18.926], [7.248, 4.071, 13.481], [4.735, 0.318, 10.79], [9.824, 4.395, 16.737], [2.611, 1.432, 16.816], [0.987, 0.607, 14.665], [7.428, 4.811, 11.683], [2.567, 1.74, 13.475], [7.93, 3.005, 18.231], [7.979, 10.661, 15.304], [10.245, 6.802, 12.905], [2.118, 9.896, 15.822]]}, "run_times": ["melt and quench of 2 cells with the learned potential PET-MAD, 64 runs (155 atoms): 1,879 to 5,284 s each on 4 vCPUs (AMD EPYC, Intel Xeon).", "r²SCAN relaxation, 128 runs (155 atoms): 81 to 1,087 s each on 16 vCPUs (AMD EPYC, Intel Xeon).", "HSE06 single point, 4 runs (155 atoms): 502 to 830 s each on 16 vCPUs (AMD EPYC, Intel Xeon)."]}